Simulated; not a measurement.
{"formula": "C6H6N4S2", "space_group": "P2_1/c", "property": "refractive index and optical absorption", "method": {"name": "r²SCAN+rVV10 by independent particles, moved to HSE06's gap, without excitons, local fields, phonons or spin–orbit coupling", "program": "dft", "known_error": "In our tests on three crystals of molecules or rare-gas atoms the refractive index was 6 to 9% too high, partly because their relaxed cells are denser than the measured ones."}, "notes": ["Local fields, which are strong in a molecule or a molecular ion, would lower the index most along its bonds, and can halve the birefringence.", "The onsets rest on HSE06's gap, which is too narrow in such crystals, and leave out excitons, which lower a real edge and so take back much of that error, or reverse it. In our two tests, that gap lay 0.3 and 0.4 eV above the measured edge of absorption.", "Coordinates of k are in the reciprocal axes of the conventional cell.", "The remaining notes are on the crystal's structure and ground state.", "In a crystal of molecules, the gap in r²SCAN+rVV10 was typically 35 to 45% narrower than by G₀W₀ in our tests."], "values": {"refractive_index_at_long_wavelengths": 1.98, "electronic_permittivity": 3.92, "refractive_index_at_589_nm": 2.07, "refractive_index_at_589_nm_by_polarisation": {"nearly perpendicular to the bc plane": 1.84, "along b": 1.93, "at 4° from c": 2.39}, "birefringence_at_long_wavelengths": 0.439, "birefringence_at_589_nm": 0.552, "abbe_number": 13, "onset_of_direct_absorption_at_1_per_μm_eV": 3.62, "onset_above_band_gap_eV": 0.0, "onset_of_direct_absorption_at_10_per_μm_eV": 3.64, "direct_absorption_at_589_nm_per_μm": 0, "efficiency_of_an_ideal_solar_cell_0.5_μm_thick_by_direct_absorption_percent": 0.8}, "structure": {"cell": {"a": 5.102, "b": 11.245, "c": 8.08, "beta": 126.35}, "sites": [["C", "4e", 0.0394, 0.0069, 0.2843], ["C", "4e", 0.0604, 0.5307, 0.0953], ["C", "4e", 0.3455, 0.6701, 0.3301], ["H", "4e", 0.2133, 0.5581, 0.808], ["H", "4e", 0.3247, 0.204, 0.6134], ["H", "4e", 0.47, 0.1922, 0.4659], ["N", "4e", 0.281, 0.6233, 0.1609], ["N", "4e", 0.4453, 0.2404, 0.5624], ["S", "4e", 0.1425, 0.6034, 0.4204]], "relaxed_in": "r²SCAN+rVV10", "starting_structure": "a measured one from the Crystallography Open Database"}, "ground_state": {"method": "r²SCAN+rVV10", "program": "dft", "energy_above_hull_meV_per_atom": 170, "magnetic_order": "none"}, "notes_on_the_results": {"notes": ["Every transition is moved up by 0.73 eV, which makes the least direct gap 3.62 eV, as in HSE06. That is also its band gap.", "The transition across r²SCAN+rVV10's least direct gap, at a point near k = (0.36, 0.03, −0.45), is allowed: its Kane energy 2|p|²/m is 1.45 eV, as a mean over polarisations.", "Some polarisation reaches 1 per μm at 3.62 eV, and at 3.76 eV all of them do, a spread of 0.14 eV. The first polarisation lies at 9° from c and the last nearly perpendicular to the bc plane, 90° apart.", "Up to 11 eV, the mean ε₂, smoothed by 0.1 eV, has 6 peaks, of which the lowest in energy and the most prominent are 5.6 at 3.9 eV, 4.7 at 5.4 eV, 3.5 at 6.8 eV and 2.8 at 8.5 eV."]}, "run_times": {"this_property": ["HSE06 single point with band energies (36 atoms, 24 k-points, bands at 7 k-points): 25 s on 16 vCPUs (AMD EPYC).", "r²SCAN+rVV10 single point with independent-particle optics (36 atoms, 48 k-points, 24-point k-mesh for the optics, 152 bands, k·p interpolation between the k-points): 30 s on 16 vCPUs (AMD EPYC).", "r²SCAN+rVV10 single point with independent-particle optics (36 atoms, 48 k-points, 1 k-point for the optics, 52 empty bands): 22 s on 16 vCPUs (AMD EPYC).", "Together these used 21 vCPU-minutes."]}}